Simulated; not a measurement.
{"formula": "Ga2O3", "space_group": "R-3c", "property": "orbital make-up of the electronic states", "method": {"name": "r²SCAN, with Löwdin's projections of the states", "program": "our DFT code", "known_error": "In our tests on 61 crystals, our DFT code and VASP agreed within 0.05 eV on a centre and 1 point on a share nine times in ten, but another choice of orbitals often changes a share by 10 to 60% of itself, and typically moves a centre by 0.1 eV, or by 0.3 for an early metal's d and 0.7 for a metal's p."}, "notes": ["Our DFT code projects the states on free atoms' orbitals, made orthogonal by Löwdin's method, and our own script averages over energy, so counts and shares are approximate.", "A shell's centre is the mean energy of the middle 80% of its filled states, over all its element's atoms, and its marks are the means around their 10% and 90% points. Its count includes its share of the bonds, so a formally empty shell has one too.", "What a shell has below the lowest energy that is counted, as in the 2s bands of N, O and F, is left out, so its count can be short.", "Energies are from the valence-band top, and states are counted down to −12 eV, or −17 for Ga 4s. A shell may have gaps between its marks, so its centre is a mean and needn't be a level. Weight in a distant band can pull a mark far out, and the centre too.", "The shares of the highest filled and the lowest empty state are means over any states that are degenerate with them. Those within 0.3 eV can differ, since a flatter band nearby can outweigh that state.", "The rest of the states lies in shells that aren't named, such as most elements' outer s, or in no orbital, as between the atoms.", "The remaining notes are on the crystal's structure and ground state.", "The measured crystal that matches it was made under high pressure, and may be only metastable at normal pressure.", "A real form can lie above another if it is made at high pressure or temperature. DFT can also misrank two forms, as r²SCAN puts rutile above anatase, and hcp Co above bcc.", "The gap in r²SCAN is typically 20 to 30% too narrow, by our tests."], "caution": "The crystal's structure or ground state is in some doubt; see the notes after the results.", "structure": {"cell": {"a": 4.984, "c": 13.443}, "sites": [["Ga", "12c", 0, 0, 0.1446], ["O", "18e", 0.3036, 0, 0.25]], "relaxed_in": "r²SCAN", "starting_structure": "a measured one from the Crystallography Open Database"}, "values": {"filled_shells": {"Ga 4s": {"electrons_per_atom": 0.5, "centre_eV": -5.46, "lower_mark_eV": -6.9, "upper_mark_eV": -2.7}, "Ga 4p": {"electrons_per_atom": 0.7, "centre_eV": -3.37, "lower_mark_eV": -5.6, "upper_mark_eV": -1.3}, "O 2p": {"electrons_per_atom": 4.9, "centre_eV": -2.23, "lower_mark_eV": -5.5, "upper_mark_eV": -0.4}}, "shares_within_0.3_eV_of_the_valence_band_top_percent": {"O 2p": 96, "Ga 4p": 1, "the rest": 3}, "shares_within_0.3_eV_of_the_conduction_band_bottom_percent": {"Ga 4s": 59, "O 2p": 4, "Ga 4p": 3, "the rest": 35}, "shares_of_the_highest_filled_state_percent": {"O 2p": 97, "the rest": 2}, "shares_of_the_lowest_empty_state_percent": {"Ga 4s": 64, "the rest": 36}}, "ground_state": {"method": "r²SCAN", "program": "our DFT code", "energy_above_hull_meV_per_atom": 18, "magnetic_order": "none"}, "notes_on_the_results": {"notes": ["The remaining notes are on the crystal's structure and ground state.", "The crystal lies 18 meV per atom above another structure of this formula, a measured one (COD 2004987) in space group C2/m."]}, "run_times": {"this_property": ["Our DFT code, r²SCAN single point with density of states (10 atoms, 6×6×6 k-mesh, 14×14×14 k-mesh for the density of states): 9 s on 16 vCPUs (Intel Xeon)."]}}